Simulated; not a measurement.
{"series": "Knocking atoms off bare monoclinic HfO₂(-111), then modified (O replaced by 2 Br: 7 in the cell, or 5.3 per nm²), along the normal", "what_changes": "the kicked atoms", "about": "These values are gathered from the members' own records, and the series may have further members that aren't given here. A pair of members is compared in the methods that have both. The methods disagree on it if two put it in opposite orders, each by more than any stated margin, and it's otherwise too close to tell if one is within that margin. Signs are counted likewise. A percentage is null where the mean size is within the margin. Agreement between methods doesn't show that they're right.", "quantities": [{"quantity": "the least kick that takes it off, in eV", "methods_and_checks": ["Molecular dynamics in r²SCAN in VASP, on few k-points, with each threshold found to within 3%. Where surfaces are compared, each has one site, chosen for its few bonds to the host, and beside a foreign atom if any is. It needn't be the easiest site. A group's atoms all get the same velocity, and the threshold for a recoil of just one of them could be quite different. A sample was searched again in other functionals. Three thresholds in r²SCAN were checked against electron-beam damage. A threshold's largest part is the energy to free an atom, which was checked by 24 elements' cohesive energies, without zero-point or spin–orbit terms. In r²SCAN those are a mean of 0.36 eV (6%) off, and the differences between elements 0.51 eV (25%), of which 94% have the right sign. The three thresholds meet the marks that were set beforehand, and those differences miss theirs, of 20%. Neither check has a surface of this sort, so it's unchecked."], "members": [{"member": "HfBr from atom 92, with 5 bonds to Br and O", "note": "The search was stopped unfinished, for want of computing time. A kick of 4.854 eV took the Hf off, as HfBr₄. One of 3.52 eV didn't. Its own record lists doubts."}, {"member": "HfBr₂ from atom 87, with 4 bonds to Br and O", "note": "HfBr₃O leaves. Its own record lists doubts.", "r²SCAN": 11.9}, {"member": "HfBr₄ from atom 87, with 4 bonds to Br, Hf and O", "note": "Its own record lists doubts.", "r²SCAN": 10.4}]}, {"quantity": "the frozen removal energy, in eV", "methods_and_checks": ["In VASP, on few k-points. The energy to take the kicked atoms far away with every atom frozen, theirs and the slab's, as single points on the r²SCAN structure. The slab and the free atoms are each neutral, and each the lowest that a few starting spins led to. The other methods start from r²SCAN's electronic states, and only rVV10 has long-range dispersion. Nothing relaxes, so it's more than a desorption energy. It can't be measured."], "members": [{"member": "HfBr from atom 92, with 5 bonds to Br and O", "note": "Its own record lists doubts.", "r²SCAN": 14.92, "r²SCAN+rVV10": 15.29, "PBEsol": 14.74, "RPBE": 12.93, "HSE06": 14.96}, {"member": "HfBr₂ from atom 87, with 4 bonds to Br and O", "note": "Its own record lists doubts.", "r²SCAN": 11.18, "r²SCAN+rVV10": 11.6, "PBEsol": 11.12, "RPBE": 9.63, "HSE06": 11.04}, {"member": "HfBr₄ from atom 87, with 4 bonds to Br, Hf and O", "note": "Its own record lists doubts.", "r²SCAN": 6.49, "r²SCAN+rVV10": 7.24, "PBEsol": 6.18, "RPBE": 4.48, "HSE06": 6.11}], "agreement": {"margin": 0.1, "all methods": {"on_each_member's_sign": {"agree": 3, "disagree": 0}, "on_each_pair's_order": {"agree": 3, "disagree": 0}}, "r²SCAN+rVV10 against r²SCAN": {"on_each_member's_sign": {"agree": 3, "disagree": 0}, "on_each_pair's_order": {"agree": 3, "disagree": 0}, "mean_difference": 0.513, "mean_absolute_difference_as_percent_of_the_mean_size": 4.7, "mean_absolute_difference_in_changes_between_members_as_percent_of_their_mean_size": 4.5}, "PBEsol against r²SCAN": {"on_each_member's_sign": {"agree": 3, "disagree": 0}, "on_each_pair's_order": {"agree": 3, "disagree": 0}, "mean_difference": -0.183, "mean_absolute_difference_as_percent_of_the_mean_size": 1.7, "mean_absolute_difference_in_changes_between_members_as_percent_of_their_mean_size": 3.0}, "RPBE against r²SCAN": {"on_each_member's_sign": {"agree": 3, "disagree": 0}, "on_each_pair's_order": {"agree": 3, "disagree": 0}, "mean_difference": -1.85, "mean_absolute_difference_as_percent_of_the_mean_size": 17.0, "mean_absolute_difference_in_changes_between_members_as_percent_of_their_mean_size": 5.5}, "HSE06 against r²SCAN": {"on_each_member's_sign": {"agree": 3, "disagree": 0}, "on_each_pair's_order": {"agree": 3, "disagree": 0}, "mean_difference": -0.16, "mean_absolute_difference_as_percent_of_the_mean_size": 1.7, "mean_absolute_difference_in_changes_between_members_as_percent_of_their_mean_size": 5.0}}}]}